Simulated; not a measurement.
{"formula": "CoSi2", "space_group": "Fm-3m", "property": "sound speeds, the Debye temperature, and rough estimates of the thermal conductivity", "method": {"name": "Christoffel's equation for sound, starting from the crystal as relaxed in PBE", "program": "dft", "run_in": "PBE", "by_quantity": ["Debye temperature, longitudinal speed of sound, transverse speed of sound: PBE, from the elastic constants"], "in_general": "The elastic constants, from strained cells in the ground state's own method, give the speeds and the Debye temperature. Cahill's model gives the conductivity of a glass, and Slack's formula a rough one for the crystal, with no scattering calculated and the anharmonicity guessed from Poisson's ratio. In our test on 51 measured crystals, with r²SCAN's elastic constants, Slack's was typically off by a factor of 2.6, either way. The ground state's own program gives the stresses. Our own scripts fit the elastic constants to them, and apply the published formulas."}, "structure": {"cell": {"a": 5.36}, "sites": [["Co", "4a", 0, 0, 0], ["Si", "8c", 0.25, 0.25, 0.25]], "relaxed_in": "PBE", "starting_structure": "a measured one from the Crystallography Open Database"}, "values": {"longitudinal_sound_speed_of_a_polycrystal_in_km/s": 7.39, "shear_sound_speed_of_a_polycrystal_in_km/s": 3.7, "Debye_mean_of_the_sound_speeds_in_km/s": 4.12, "highest_sound_speed_in_any_direction_in_km/s": 7.77, "lowest_sound_speed_in_any_direction_in_km/s": 3.01, "acoustic_impedance_of_a_polycrystal_in_MRayl": 36.7, "Debye_temperature_from_the_elastic_constants_in_K": 523, "least_lattice_thermal_conductivity_at_300_K_by_Cahill's_model_in_W/(m_K)": 1.2, "lattice_thermal_conductivity_at_300_K_by_Slack's_formula_in_W/(m_K)": null}, "notes_on_the_results": {"notes": ["Sound, from the elastic constants by the DFT code's PBE: in a polycrystal 7.39 km/s lengthwise and 3.70 in shear, from a bulk modulus of 181 GPa, a shear modulus of 67.8 GPa and a density of 4.97 g/cm³. Its acoustic impedance is 36.7 MRayl.", "The three waves' speeds in km/s are 6.96, 4.24 and 4.24 along a. Over all directions they range from 3.01 to 7.77.", "Debye temperature: 523 K, from a mean speed of 4.12 km/s, which is over the single crystal's directions and weights the slowest waves most.", "Cahill's model gives 1.20 W/(m K) at 300 K for the conductivity that its lattice would have as a glass, which is roughly the least that it could have.", "In PBE it is a metal, whose electrons carry and scatter heat, so Slack's estimate is left out."]}, "run_times": {"this_calculation": ["PBE relaxation in a fixed cell for the elastic constants, 2 runs (3 atoms, 19×19×19 k-mesh, 4 steps): 9 to 14 s each on 16 vCPUs."]}}